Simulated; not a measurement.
{"formula": "FrCuVF6", "space_group": "Imma", "property": "magnetic ordering temperature, exchange couplings and magnons", "method": {"name": "r²SCAN+U (U = 1 eV on V) fit to collinear orders' energies, with a classical Monte Carlo", "program": "The DFT code and UppASD 6.0.2", "known_error": "On oxides and fluorides with a U it was mostly too low, and came within a quarter of the measured ordering temperature for 7 of 9 in our first test but only 1 of 11 in a second, where it gave 0.1 to 2 times the measured one, and it was far too high for a ferromagnetic iodide."}, "notes": ["These values belong to the calculated collinear order, which may well not be the real one, and another order would have others.", "The Curie–Weiss temperature is much rougher than an ordering temperature, and can have the wrong sign where couplings compete.", "With a U the couplings and magnons may still be too strong. Classical spins order too low, which can hide that in the temperature.", "The values leave out spin–orbit coupling.", "The remaining notes are on the crystal's structure and ground state.", "Nearly all the compounds of Fr from which the hull is built are copies of like elements' compounds, so a missing competing phase is likelier than usual.", "A non-collinear magnetic order, of which none was calculated, may be lower.", "r²SCAN+U can choose the wrong magnetic order, or give one to a crystal that really has none."], "caution": "Some of these results are doubtful; see the notes after them.", "structure": {"cell": {"a": 7.112, "b": 7.568, "c": 10.572}, "sites": [["Fr", "4e", 0, 0.25, 0.6217], ["Cu", "4c", 0.25, 0.25, 0.25], ["V", "4a", 0, 0, 0], ["F", "4e", 0, 0.25, 0.3106], ["F", "4e", 0, 0.25, 0.9384], ["F", "16j", 0.192, 0.0496, 0.1212]], "relaxed_in": "r²SCAN+U (U = 1 eV on V)", "starting_structure": "a guess, made by putting other elements into another crystal's structure, with its cell estimated from like compounds, by learned potentials and a fit to DFT's volumes"}, "values": {"curie_temperature_K": null}, "ground_state": {"method": "r²SCAN+U", "program": "dft", "energy_above_hull_meV_per_atom": 0, "magnetic_order": "ferrimagnetic", "kind_of_order_is_decided_in_this_method": false}, "notes_on_the_results": {"notes": ["This fit gave KCuF₃ five times its measured temperature, so with spins on Cu none of the figures below is given as a value.", "The couplings are from the energies of collinear orders, with the relaxed crystal held. 22 runs were made, in cells of up to 36 atoms, of which 1 is left out, for moments that changed their sizes or directions. The k-meshes have 32 to 72 points. The order's distortion, which is averaged out of the structure, is left out of these runs too. It lowers the calculated order, so the model can understate that order's stability and its ordering temperature.", "They are fitted to E = −Σ J e·e over pairs of unit vectors, so a positive J favours parallel spins. There are 13 couplings, out to 7.4 Å, which take in those of longer bonds. Of the couplings, 4 are too small to tell from none, and taken as none. The fit misses the energies by 0.14 meV per spin, where those energies span 26 meV per spin. With only 7 of the couplings it misses by 0.26, so the others may be standing in for something else, and the results are rough. The spins are Cu 1.0 and V 2.0 μB, by the orders' net moments. One of the orders lies 0.80 meV per spin below the calculated order.", "The chief couplings in meV, each with the first atom's number of such neighbours and how their spins lie: Cu–Cu −15.5 (2 at 3.56 Å, opposed), +0.22 (4 at 7.41 Å, parallel); Cu–V −4.7 (4 at 3.70 Å, half opposed), −0.17 (4 at 6.25 Å, half opposed); V–V +0.49 (2 at 3.78 Å, parallel), −0.27 (4 at 6.37 Å, parallel), +0.32 (2 at 7.11 Å, parallel), −0.49 (4 at 7.41 Å, parallel), +0.39 (4 at 7.41 Å, parallel).", "All of one atom's couplings add up to: Cu +31.8, V +0.16 meV. In such a sum each counts as positive where it favours this order. In the model, parallel spins lie 25 meV per spin above this order, with the structure held.", "Cooled in UppASD, the model ends in a spiral or canted state, 1.5 meV per spin below this order. That gain is 15.9% of the cooled state's energy. In that state the Cu–V pairs at 3.70 Å that are parallel in this order have a mean cosine of −0.31, and the Cu–V pairs at 3.70 Å that are opposed in this order have a mean cosine of −0.31.", "In a classical Monte Carlo (UppASD) the cooled state orders at 21 K, against 123 K in mean field. That state isn't the collinear order that was calculated. The Curie–Weiss temperature is −82 K for these classical spins. In a ferrimagnet the Curie–Weiss temperature describes only the susceptibility far above the transition, and says little about the transition itself.", "With the same couplings, quantum spins that all had one S would have mean-field and Curie–Weiss temperatures (S + 1)/S times as large as these classical ones. But the model's moments differ in size, and if the real spins do too, no such factor holds.", "The remaining notes are on the crystal's structure and ground state.", "The magnetic order is undecided, since the lowest states are too close to rank with confidence.", "The gap depends on the order: in r²SCAN+U and on the same k-points, another state, with opposed spins and no net moment, has a gap that is 0.08 eV wider.", "In its magnetic order, a distortion shifts atoms by up to 0.01 Å, which is averaged out in the structure that is given.", "The crystal has moments on Cu, which has no U, and in our tests on such compounds the gap in r²SCAN+U was typically a third of HSE06's."]}, "run_times": {"this_property": ["r²SCAN+U single point, 20 runs (spin-polarised): from 50 s (18 atoms, 72 k-points) to 4.8 min (36 atoms, 36 k-points) on 16 vCPUs (Intel Xeon), summing to 49 min.", "r²SCAN+U single point, 2 runs (18 atoms, 72 k-points, spin-polarised): 2.9 to 3.8 min each on 4 vCPUs (Intel Xeon).", "UppASD, classical Heisenberg Monte Carlo temperature scan with the model's ground state (4 spins and 38 couplings per cell, supercells of some thousands of spins): 29 s on 16 vCPUs (AMD EPYC).", "Together these used 14 vCPU-hours."]}}